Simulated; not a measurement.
{"formula": "Sc5MgAs6", "space_group": "C2/m", "property": "relaxed structure and formation energy", "method": {"name": "r²SCAN", "program": "dft", "known_error": "On compounds other than oxides and halides in our tests, it missed measured formation enthalpies by 0.06 eV per atom and volumes by 1.6% on average. Its competing phases and elements may have used any of our builds. Put on one zero, their energies agreed within 0.13 meV per atom in nine of ten, but about one magnetic run in fifty ended in another state."}, "notes": ["A learned potential took the relaxation's first steps, and DFT finished it. No distortion of lower symmetry was looked for, except any that an order of spins or orbitals brings, so the crystal may be unstable against one.", "The hull is built from a list of measured and predicted phases of these elements, in the same method. Most of those were relaxed by a learned potential and then loosely by DFT, which in a few left the potential's cell as it was.", "In our tests the cohesive energies of 22 transition metals missed by 0.4 eV per atom on average, and a compound carries its elements' errors in proportion.", "The states at the Fermi level are averaged over about 0.1 eV.", "A label such as Sc1 counts that element's sites, in the structure's order.", "The formation energy is relative to hcp Sc (ferromagnetic in r²SCAN, unlike the real metal; the moments lower that metal by about 40 meV per Sc atom), hcp Mg and black As (not its usual form).", "Our list of phases has no other structure of this formula, so none was compared."], "structure": {"cell": {"a": 6.718, "b": 11.649, "c": 6.719, "beta": 109.57}, "sites": [["Sc", "2a", 0, 0, 0], ["Sc", "4g", 0, 0.334, 0], ["Sc", "4h", 0, 0.1671, 0.5], ["Mg", "2d", 0, 0.5, 0.5], ["As", "4i", 0.2472, 0, 0.7523], ["As", "8j", 0.2477, 0.1683, 0.2489]], "relaxed_in": "r²SCAN", "before_relaxation": {"source": "a calculated one from the Alexandria database", "space_group": "C2/m", "cell": {"a": 6.743, "b": 11.666, "c": 6.745, "beta": 109.48}, "sites": [["Sc", "2a", 0, 0, 0], ["Sc", "4g", 0, 0.3341, 0], ["Sc", "4h", 0, 0.1673, 0.5], ["Mg", "2d", 0, 0.5, 0.5], ["As", "4i", 0.247, 0, 0.7524], ["As", "8j", 0.2475, 0.1683, 0.2488]]}}, "values": {"formation_energy_eV_per_atom": -1.382, "energy_above_hull_meV_per_atom": 57, "cohesive_energy_eV_per_atom": 4.64, "band_gap_eV": 0.0, "states_at_fermi_level_per_eV_per_atom": 0.2, "unenhanced_sommerfeld_coefficient_mJ_per_K2_per_mol_of_atoms": 0.48, "density_g_per_cm3": 4.68, "volume_Å3_per_atom": 20.64, "magnetic_order": "none", "dimensions_of_bonding": 3, "is_polar": false, "nearest_neighbours_Å": {"Sc–As": 2.72, "Mg–As": 2.77}, "neighbours": {"Sc1": "6 As (2 at 2.72 and 4 at 2.75 Å) [ScAs₆ octahedron]", "Sc2": "6 As (2 at 2.72, 2 at 2.74 and 2 at 2.75 Å) [ScAs₆ octahedron]", "Sc3": "6 As (2 at 2.73, 2 at 2.74 and 2 at 2.75 Å) [ScAs₆ octahedron]", "Mg": "6 As at 2.77 Å [MgAs₆ octahedron]", "As1": "5 Sc (1 at 2.72, 2 at 2.74 and 2 at 2.75 Å) and 1 Mg at 2.77 Å", "As2": "5 Sc at 2.72 to 2.75 Å and 1 Mg at 2.77 Å"}, "shortest_distances_of_other_pairs_Å": {"Sc–Sc": 3.87, "Sc–Mg": 3.87}, "lowest_mixture_of_other_formulas": [{"formula": "ScAs", "space_group": "Fm-3m", "share_of_atoms": 0.833, "formation_energy_eV_per_atom": -1.593, "structure_is_from": "the Materials Project"}, {"formula": "Mg3As2", "space_group": "Ia-3", "share_of_atoms": 0.125, "formation_energy_eV_per_atom": -0.794, "structure_is_from": "the Materials Project"}, {"formula": "MgAs4", "space_group": "P4_12_12", "share_of_atoms": 0.042, "formation_energy_eV_per_atom": -0.305, "structure_is_from": "the Materials Project"}], "energy_above_that_mixture_meV_per_atom": 57}, "notes_on_the_results": {"notes": ["Through their 6 As, Sc1 and Sc2 each share edges with 10 Sc and 2 Mg, and corners with 4 Sc (Sc–As–Sc 179°) and 2 Mg. Through its 6 As, Sc3 shares edges with 9 Sc and 3 Mg, and corners with 6 Sc (Sc–As–Sc 179°). Through its 6 As, Mg shares edges with 12 Sc, and corners with 6 Sc.", "No lower state came from starting with parallel spins."]}, "run_times": {"relaxation_and_ground_state": ["The learned potential PET-MAD, first guess at the structure, which DFT may not use (12 atoms): 15 s on 4 vCPUs (AMD EPYC).", "r²SCAN single point, 2 runs (12 atoms): 13 s (135 k-points, light settings) and 15 s (36 k-points, spin-polarised) on 4 vCPUs (AMD EPYC).", "r²SCAN single point, 3 runs (12 atoms): from 11 s (135 k-points, spin-polarised, light settings) to 16 s (360 k-points) on 16 vCPUs, summing to 39 s.", "r²SCAN relaxation (12 atoms, 180 k-points, 4 steps): 14 s on 16 vCPUs (AMD EPYC).", "r²SCAN single point with band energies (12 atoms, 192 k-points, bands at 269 k-points): 21 s on 16 vCPUs (AMD EPYC).", "Together these used 23 vCPU-minutes."]}}